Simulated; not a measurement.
{"formula": "La2O2Te", "space_group": "I4/mmm", "property": "relaxed structure and ground state", "method": {"name": "HSEsol", "program": "dft", "in_general": "The crystal is relaxed with density functional theory in a plane-wave PAW code, using HSEsol, a hybrid of PBEsol with a quarter of exact exchange at short range, with spin. DFT starts from a learned potential's guess (PET-MAD or PET-OMat) where that lies near the starting structure, and from the starting structure too where the guess goes far. A few collinear magnetic orders are tried wherever a moment survives, and the relaxation keeps the starting symmetry unless such an order lowers it. All this is at 0 K, for perfectly ordered crystals, without zero-point energy, spin–orbit coupling, a Hubbard U or long-range dispersion forces. Here r²SCAN relaxes each crystal first and searches its magnetic orders. HSEsol then relaxes it again on a coarser k-mesh, and its energy is corrected to the usual mesh by the change that r²SCAN shows between the two. In HSE06, where we tested it, that leaves an error of about 2 meV per atom in an insulator, and up to 20 in a metal. Where both functionals give a crystal no moments and a gap of over 0.15 eV, and r²SCAN shows that the coarser mesh displaces its structure, that is corrected in the same way.", "caveats": ["Spin–orbit coupling, which is left out, may narrow this gap. In our tests on 257 tellurides, pooled over methods from PBE and r²SCAN to hybrids and G₀W₀, it took 0.2 eV off the gap in the median, and up to 0.6.", "HSEsol keeps HSE06's screening length, which HSE06's authors chose partly by its agreement with 13 solids' measured band gaps, and this crystal may have been among them."]}, "values": {"volume_Å3_per_atom": 21.65, "density_g_per_cm3": 6.71, "formation_energy_eV_per_atom": -3.238, "band_gap_eV": 2.76, "least_direct_gap_eV": 3.02, "magnetic_order": "none"}, "structure": {"cell": {"a": 4.083, "c": 12.985}, "sites": [["La", "4e", 0, 0, 0.3412], ["O", "4d", 0, 0.5, 0.25], ["Te", "2a", 0, 0, 0]], "relaxed_in": "HSEsol", "starting_structure": "a measured one from the Crystallography Open Database", "before_relaxation": {"space_group": "I4/mmm", "cell": {"a": 4.123, "c": 13.096}, "sites": [["La", "4e", 0, 0, 0.3417], ["O", "4d", 0, 0.5, 0.25], ["Te", "2a", 0, 0, 0]]}}, "measured": ["Measured at an unlisted temperature: a = 4.123 Å and c = 13.096 Å (Weber and Schleid, Zeitschrift für anorganische und allgemeine Chemie 625, 1833, 1999; COD 1522145). The relaxed volume is 2.8% smaller. In the measured cell, the relaxed fractional coordinates put every atom within 0.01 Å of its measured place."], "notes_on_the_results": {"notes": ["Relaxed La₂O₂Te: space group I4/mmm, 5 atoms in the primitive cell, 21.65 Å³ per atom, 6.71 g/cm³", "Neighbours: La has 4 O at 2.36 Å and 4 Te at 3.55 Å [LaO₄Te₄ square antiprism]. O has 4 La at 2.36 Å. Te has 8 La at 3.55 Å. The shortest La–La distance is 3.73 Å.", "Formation energy: −3.238 eV per atom, from double hcp La (space group P6_3/mmc), O₂ molecules and trigonal Te (space group P3_121).", "Magnetism: no moments.", "r²SCAN had relaxed the crystal to 22.46 Å³ per atom.", "Band gap (HSEsol): 2.76 eV, indirect, from a point near k = (0.29, 0, 0) to a point near k = (0.39, 0.39, 1). The least direct gap is 3.02 eV, at the zone-boundary point k = (0, 0, 1). Spin–orbit coupling, which is left out, may narrow this gap. In our tests on 257 tellurides, pooled over methods from PBE and r²SCAN to hybrids and G₀W₀, it took 0.2 eV off the gap in the median, and up to 0.6. On this structure r²SCAN's gap is 2.50 eV, from a point near k = (0.27, 0, 0) to the zone-boundary point k = (0, 0, 1), and its least direct gap is 2.59 eV. Here k is in the reciprocal axes of the conventional cell."]}, "run_times": {"this_calculation": ["r²SCAN single point, 4 runs (5 atoms): from 5 s (400 k-points) to 14 s (100 k-points, spin-polarised) on 4 vCPUs, summing to 31 s.", "r²SCAN relaxation (5 atoms, 100 k-points, 6 steps): 6 s on 4 vCPUs (AMD EPYC).", "HSEsol relaxation (5 atoms, 75 k-points, 6 steps): 62 s on 16 vCPUs (Intel Xeon).", "r²SCAN single point with band energies, 2 runs (5 atoms, 100 k-points): 14 s (bands at 26 k-points) and 19 s (bands at 61 k-points) on 4 vCPUs (Intel Xeon).", "HSEsol single point with band energies (5 atoms, 147 k-points, bands at 4 k-points): 42 s on 16 vCPUs (Intel Xeon).", "Together these used 32 vCPU-minutes."]}}